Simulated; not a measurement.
{"formula": "PbCuF4", "space_group": "I4/mcm", "property": "orbital make-up of the electronic states", "method": {"name": "r²SCAN+U (U = 3 eV on Cu), with Löwdin's projections of the states", "program": "our DFT code", "known_error": "In our tests on eleven compounds of Cr to Ni, VASP's U, which acts on other orbitals than our DFT code's, gave the d states 1 to 9 points more of the valence edge, in one made the lowest empty state another band's, and moved the d states' centre up by up to 0.4 eV and the anion's p down by up to 0.6 in the five where those were compared, while another choice of orbitals often changes a share by 10 to 60% of itself."}, "notes": ["Our DFT code projects the states on free atoms' orbitals, made orthogonal by Löwdin's method, and our own script averages over energy, so counts and shares are approximate.", "A shell's centre is the mean energy of the middle 80% of its filled states, over all its element's atoms, and its marks are the means around their 10% and 90% points. Its count includes its share of the bonds, so a formally empty shell has one too.", "What a shell has below the lowest energy that is counted, as in the 2s bands of N, O and F, is left out, so its count can be short.", "Energies are from the valence-band top, and states are counted down to −12 eV, or −17 for Pb 6s. A shell may have gaps between its marks, so its centre is a mean and needn't be a level. Weight in a distant band can pull a mark far out, and the centre too.", "The U lowers the filled states of the shell that it acts on and raises the empty ones, so these figures depend on its size.", "The shares of the highest filled and the lowest empty state are means over any states that are degenerate with them. Those within 0.3 eV can differ, since a flatter band nearby can outweigh that state.", "The rest of the states lies in shells that aren't named, such as most elements' outer s, or in no orbital, as between the atoms. Most metals' empty p shells aren't projected on, so their neighbours' counts and shares take in part of that weight.", "These states are calculated without spin–orbit coupling, which would split Pb 6p.", "The remaining notes are on the crystal's structure and ground state.", "In our tests on five chlorides and bromides, the gap in r²SCAN with a U was up to 1.5 eV too narrow. We have tested no fluoride, whose gap may be several eV too narrow.", "r²SCAN+U can choose the wrong magnetic order, or give one to a crystal that really has none.", "Where Cu is beyond divalent, the gap and the moments can be false: r²SCAN with a U gave both to LaCuO₃, whose films are paramagnetic metals (Wang et al., arXiv:2504.07369, 2025)."], "caution": "The crystal's structure or ground state is in some doubt; see the notes after the results.", "structure": {"cell": {"a": 5.71, "c": 10.816}, "sites": [["Pb", "4a", 0, 0, 0.25], ["Cu", "4d", 0, 0.5, 0], ["F", "16l", 0.1692, 0.6692, 0.1215]], "relaxed_in": "r²SCAN+U (U = 3 eV on Cu)", "starting_structure": "a calculated one, made by putting other elements into a structure from the Materials Project or the Crystallography Open Database and relaxing it with the learned potential PET-OMat"}, "values": {"filled_shells": {"Pb 6s": {"electrons_per_atom": 1.9, "centre_eV": -4.44, "lower_mark_eV": -6.9, "upper_mark_eV": -0.3}, "Pb 6p": {"electrons_per_atom": 0.6, "centre_eV": -3.77, "lower_mark_eV": -5.3, "upper_mark_eV": -2.1}, "Cu 3d": {"electrons_per_atom": 9.1, "centre_eV": -3.23, "lower_mark_eV": -5.4, "upper_mark_eV": -1.6}, "F 2p": {"electrons_per_atom": 5.7, "centre_eV": -3.14, "lower_mark_eV": -5.2, "upper_mark_eV": -1.5}}, "shares_within_0.3_eV_of_the_valence_band_top_percent": {"F 2p": 59, "Pb 6s": 32, "Cu 3d": 8, "the rest": 1}, "shares_within_0.3_eV_of_the_conduction_band_bottom_percent": {"Cu 3d": 74, "F 2p": 20, "Pb 6p": 2, "Pb 6s": 1, "the rest": 3}, "shares_of_the_highest_filled_state_percent": {"F 2p": 56, "Pb 6s": 35, "Cu 3d": 8, "the rest": 1}, "shares_of_the_lowest_empty_state_percent": {"Cu 3d": 75, "F 2p": 18, "Pb 6p": 4, "the rest": 3}}, "ground_state": {"method": "r²SCAN+U", "program": "our DFT code", "energy_above_hull_meV_per_atom": 7, "magnetic_order": "antiferromagnetic"}, "notes_on_the_results": {"notes": ["The remaining notes are on the crystal's structure and ground state.", "Learned potentials relaxed some other structures of this formula and put them higher, and DFT didn't calculate them, so one may still be lower.", "The electrons with a U may settle in several states, and this is the lowest that a search found in this cell."]}, "run_times": {"this_property": ["Our DFT code, r²SCAN+U single point with density of states (24 atoms, 75 k-points, 500-point k-mesh for the density of states, spin-polarised): 83 s on 16 vCPUs (Intel Xeon)."]}}